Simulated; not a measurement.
{"material": "amorphous SiO₂/largely crystalline HfO₂ with an oxide layer of 50% Tm and 50% Y", "family": "dipole layers between amorphous silica and largely crystalline hafnia", "design": {"dopant": "Y", "codopant": "Tm", "share": 50}, "added_cations_1e14_per_cm2": {"Tm": 3.63, "Y": 3.63}, "method": "Learned potentials made this structure. NEP89 quenched the two films, and PET-MAD relaxed them, and then, with every mass set to 25 u, melted the middle of the stack at 5000 K, held it at 3200 K for 4.5 ps, cooled it to 1400 K in 9 ps and then to 100 K, and relaxed it. r²SCAN in our DFT code at 500 eV (PAW, Γ point, dipole correction) then relaxed it for up to 12 steps, towards 0.12 eV/Å. Atoms tagged 0 stayed where the potentials put them, and those tagged 2 moved as one body. The undoped stacks' and crystalline oxides' values were calculated beforehand in our DFT code, with the same PAW files. A threshold shift is the vacuum step of a blank, which is the same stack with a layer of HfO₂, less this stack's. The learned potential is poor for open 4f shells, so it melted Lu in place of Tm, and only the DFT relaxation tells the two apart. There Tm is trivalent, with its 4f electrons held in the core, so their levels are left out of the gap.", "check_against_measurements": "This method missed its check: for six elements, differences between mean shifts were 0.32 V off, where 0.25 was allowed and predicting no change gives 0.44. That supports a large change's direction, and not its size. The other quantities are unchecked. No measured shift was compared for Tm. Measured with Y alone, in other stacks: −0.14 V for 0.1 nm of its oxide, and −0.22 V for 0.7 nm (Zheng et al., IEEE Transactions on Electron Devices, 2022).", "limits": "There is no silicon channel, gate metal or fixed charge, and the layer was put at the interface by hand. The potentials have no explicit long-range electrostatics. PET-MAD's energies favour large dipoles more than r²SCAN's do, so it probably exaggerates differences between layers. The slab's free faces can set its gap. The melt's height is fixed by an assumed volume for each oxide, which the added thickness mostly repeats.", "note": "This is one small glass. Its step scatters from glass to glass by 0.6 to 1.2 V, depending on the layer, so only the mean of many is a prediction. A state's shares are as our DFT code divides it among the atoms, and another division would give other shares.", "caution": "Some of these results are doubtful; see the notes after them.", "zero_of_the_shifts": "The blank only adds HfO₂ to HfO₂, which should shift nothing, yet its vacuum step lies 0.26 ± 0.05 V from that of the stack with no layer, for an unknown cause. So the zero of these shifts is unsure by about that much, and those from the blank were mostly more negative than the measured ones.", "threshold_shift_of_all_cells_V": {"mean": -0.305, "standard_error": 0.077, "cells": 127, "mean_from_the_stack_with_no_layer": -0.043}, "r2SCAN": {"vacuum_step_hafnia_less_silica_eV": -2.576, "slab_gap_eV": 3.454, "highest_filled_state_shares": {"O": 0.95, "Si": 0.03, "Hf": 0.0, "Y": 0.02, "Tm": 0.0}, "lowest_empty_state_shares": {"O": 0.43, "Si": 0.0, "Hf": 0.57, "Y": 0.0, "Tm": 0.0}, "threshold_shift_V": 1.485, "largest_force_left_eV_per_angstrom": 0.089, "dopants": {"Tm": {"effective_coordination_number": 5.01, "oxygen_bond_angstrom": 2.188, "share_of_its_oxygens_on_Si": 0.33, "share_of_its_oxygens_on_Hf": 0.67}, "Y": {"effective_coordination_number": 4.94, "oxygen_bond_angstrom": 2.27, "share_of_its_oxygens_on_Si": 0.55, "share_of_its_oxygens_on_Hf": 0.59}}, "Si_O_Si_bridges": 41, "oxygens_on_one_Si": 14, "O_O_bonds": 0}, "structure_from_the_learned_potentials": {"cell_angstrom": [10.5, 10.5, 29.0], "elements": "O O O Si O O Si Si O O O O O O Si O O Si Si O O O Si O O Si Si Si Si O O O Si Si O O O O O O O O O Si O Si O O O O O O Si Si Si O Si O Si O Si O O Si O Si Si O O O O O O O Hf Hf O O O Hf O O O Hf O Hf Hf O O O O Hf O Hf O O Hf O Hf O Hf O O Hf O Hf O O O O O O Hf O O O O Hf Hf Hf O O O O O Hf O Hf O O O Hf Hf Hf O O Hf O Hf O O O O O O O Y Y O O O Y Y Tm O O O O Tm O Tm O Tm O", "tags": "01010100010011000111100111110000001010000111001100110011100000001111001121211112211112222111111121111222212212222111221122211112121121122122112111111111111111111111", "positions_angstrom": [[1.491, 1.993, 8.748], [1.951, 4.338, 9.898], [9.067, 2.102, 5.242], [1.104, 8.601, 13.736], [9.126, 8.83, 7.4], [7.698, 3.403, 17.506], [10.117, 4.784, 8.124], [3.852, 3.66, 6.411], [1.049, 8.034, 7.467], [4.394, 8.521, 10.371], [8.272, 7.332, 5.4], [5.706, 0.946, 7.969], [7.562, 2.312, 9.507], [0.355, 10.129, 9.032], [5.2, 6.271, 7.026], [8.322, 10.027, 5.205], [3.523, 3.583, 7.971], [0.712, 1.018, 9.8], [3.64, 4.207, 13.006], [3.417, 5.321, 11.839], [9.135, 7.176, 12.224], [2.605, 4.09, 5.499], [10.39, 8.672, 8.403], [1.702, 0.835, 11.109], [0.841, 5.702, 11.735], [8.847, 3.048, 10.272], [7.596, 10.222, 11.4], [2.147, 5.649, 10.828], [1.323, 4.971, 5.874], [8.034, 4.657, 5.596], [4.728, 7.453, 6.02], [4.507, 6.543, 8.473], [7.152, 0.854, 8.72], [3.943, 8.838, 6.316], [2.426, 6.962, 9.882], [4.949, 4.838, 6.322], [9.634, 4.393, 9.624], [9.481, 3.463, 7.42], [6.614, 1.457, 5.524], [8.233, 0.871, 7.501], [0.058, 4.29, 5.134], [7.237, 10.182, 9.805], [2.944, 4.631, 14.425], [3.695, 7.777, 9.164], [1.112, 4.947, 7.502], [1.286, 8.006, 5.854], [9.921, 1.814, 10.343], [3.619, 2.41, 10.312], [4.82, 10.1, 5.889], [6.773, 6.34, 7.287], [8.527, 3.682, 11.751], [10.08, 7.819, 9.754], [9.26, 3.594, 5.803], [5.319, 1.043, 6.379], [2.643, 3.081, 9.193], [2.615, 9.29, 13.925], [3.059, 1.617, 11.613], [9.29, 6.03, 7.485], [9.034, 8.709, 5.775], [0.013, 8.662, 5.126], [8.076, 6.075, 6.403], [2.578, 8.879, 5.466], [1.52, 6.485, 5.377], [8.101, 0.973, 5.878], [6.755, 9.092, 12.231], [3.596, 9.209, 15.296], [10.002, 8.216, 11.319], [0.894, 8.567, 12.104], [3.565, 8.89, 7.895], [4.25, 2.17, 5.983], [7.44, 1.11, 12.141], [3.306, 2.917, 16.773], [6.885, 5.306, 23.168], [9.449, 1.053, 18.652], [4.173, 5.543, 23.267], [5.646, 8.658, 19.013], [1.138, 7.086, 14.291], [3.834, 0.182, 15.991], [1.536, 5.967, 17.654], [4.29, 1.64, 23.307], [8.197, 0.191, 23.309], [2.698, 2.786, 12.783], [6.776, 5.707, 16.822], [9.194, 9.78, 19.586], [0.53, 4.602, 15.425], [6.954, 7.233, 22.481], [1.391, 3.499, 21.698], [5.251, 7.256, 23.7], [10.471, 3.423, 23.287], [6.314, 8.82, 17.141], [6.898, 7.132, 19.121], [2.207, 6.098, 15.752], [9.171, 8.867, 17.857], [0.763, 1.932, 18.889], [8.329, 1.166, 20.931], [5.083, 9.074, 14.631], [9.547, 9.013, 23.103], [1.42, 6.964, 19.963], [7.147, 5.14, 18.753], [10.032, 2.106, 15.549], [6.166, 0.243, 15.846], [8.014, 7.991, 23.874], [8.3, 6.116, 21.336], [9.163, 5.043, 22.861], [5.68, 1.89, 21.874], [3.518, 1.172, 17.811], [2.704, 2.049, 22.225], [4.883, 5.33, 21.453], [6.864, 10.246, 19.623], [2.319, 4.955, 22.704], [2.968, 10.432, 23.466], [8.472, 8.946, 21.392], [6.375, 3.811, 21.719], [9.078, 5.908, 18.08], [3.159, 9.308, 21.112], [6.081, 2.069, 15.116], [10.246, 6.703, 23.347], [4.162, 8.87, 22.937], [7.842, 7.415, 16.973], [7.351, 1.774, 18.75], [4.62, 3.59, 23.782], [5.481, 10.45, 23.427], [8.008, 3.23, 22.766], [1.85, 3.965, 19.747], [10.437, 3.584, 18.072], [0.262, 5.358, 19.016], [7.384, 3.537, 20.058], [9.374, 1.735, 22.644], [10.428, 9.461, 14.463], [0.195, 0.285, 23.254], [1.409, 1.102, 17.181], [9.259, 3.808, 16.156], [6.817, 0.05, 21.801], [2.497, 8.676, 19.346], [9.139, 9.614, 11.56], [2.866, 7.283, 23.163], [1.676, 0.153, 21.734], [5.306, 4.383, 18.659], [1.283, 6.76, 21.955], [5.788, 8.704, 21.534], [0.346, 1.797, 21.079], [0.054, 5.067, 21.216], [0.825, 8.729, 22.07], [4.018, 7.35, 19.322], [7.676, 0.735, 17.092], [3.934, 9.726, 18.46], [4.572, 9.155, 12.345], [9.748, 5.265, 13.013], [4.158, 0.68, 12.246], [3.914, 5.568, 16.671], [2.566, 1.272, 19.597], [1.762, 2.723, 15.275], [5.358, 3.895, 16.384], [9.539, 0.135, 16.215], [5.475, 1.627, 17.96], [8.31, 4.136, 14.467], [0.725, 9.854, 19.795], [7.823, 10.224, 14.902], [7.007, 2.84, 13.229], [8.49, 7.231, 15.18], [8.365, 8.647, 13.695], [5.19, 3.903, 13.201], [3.492, 5.369, 18.73], [2.89, 8.084, 16.201]]}, "structure_after_r2SCAN": {"cell_angstrom": [10.5, 10.5, 29.0], "elements": "O O O Si O O Si Si O O O O O O Si O O Si Si O O O Si O O Si Si Si Si O O O Si Si O O O O O O O O O Si O Si O O O O O O Si Si Si O Si O Si O Si O O Si O Si Si O O O O O O O Hf Hf O O O Hf O O O Hf O Hf Hf O O O O Hf O Hf O O Hf O Hf O Hf O O Hf O Hf O O O O O O Hf O O O O Hf Hf Hf O O O O O Hf O Hf O O O Hf Hf Hf O O Hf O Hf O O O O O O O Y Y O O O Y Y Tm O O O O Tm O Tm O Tm O", "tags": "01010100010011000111100111110000001010000111001100110011100000001111001121211112211112222111111121111222212212222111221122211112121121122122112111111111111111111111", "positions_angstrom": [[1.491, 1.993, 8.748], [1.972, 4.281, 9.915], [9.067, 2.102, 5.242], [0.96, 8.45, 13.649], [9.126, 8.83, 7.4], [7.555, 3.099, 17.361], [10.117, 4.784, 8.124], [3.852, 3.66, 6.411], [1.049, 8.034, 7.467], [4.333, 8.516, 10.339], [8.272, 7.332, 5.4], [5.706, 0.946, 7.969], [7.552, 2.295, 9.512], [0.343, 10.11, 9.048], [5.2, 6.271, 7.026], [8.322, 10.027, 5.205], [3.523, 3.583, 7.971], [0.71, 1.006, 9.785], [3.528, 4.131, 13.016], [3.421, 5.262, 11.852], [9.074, 7.017, 12.106], [2.605, 4.09, 5.499], [10.39, 8.672, 8.403], [1.709, 0.773, 11.078], [0.839, 5.592, 11.762], [8.85, 3.026, 10.256], [7.507, 10.102, 11.336], [2.13, 5.592, 10.839], [1.323, 4.971, 5.874], [8.034, 4.657, 5.596], [4.728, 7.453, 6.02], [4.507, 6.543, 8.473], [7.152, 0.854, 8.72], [3.943, 8.838, 6.316], [2.413, 6.903, 9.89], [4.949, 4.838, 6.322], [9.634, 4.374, 9.624], [9.481, 3.463, 7.42], [6.614, 1.457, 5.524], [8.233, 0.871, 7.501], [0.058, 4.29, 5.134], [7.212, 10.126, 9.739], [2.68, 4.488, 14.351], [3.655, 7.752, 9.139], [1.112, 4.947, 7.502], [1.286, 8.006, 5.854], [9.923, 1.791, 10.343], [3.652, 2.333, 10.272], [4.82, 10.1, 5.889], [6.773, 6.34, 7.287], [8.477, 3.61, 11.735], [10.062, 7.746, 9.689], [9.26, 3.594, 5.803], [5.319, 1.043, 6.379], [2.664, 3.047, 9.185], [2.458, 9.127, 13.886], [3.075, 1.534, 11.561], [9.29, 6.03, 7.485], [9.034, 8.709, 5.775], [0.013, 8.662, 5.126], [8.076, 6.075, 6.403], [2.578, 8.879, 5.466], [1.52, 6.485, 5.377], [8.101, 0.973, 5.878], [6.623, 8.976, 12.125], [3.433, 8.986, 15.245], [9.924, 8.097, 11.248], [0.815, 8.451, 12.022], [3.565, 8.89, 7.895], [4.25, 2.17, 5.983], [7.376, 0.981, 12.084], [3.164, 2.709, 16.643], [6.728, 4.969, 22.974], [9.312, 0.72, 18.483], [4.015, 5.206, 23.074], [5.516, 8.347, 18.805], [0.963, 6.937, 14.207], [3.736, -0.036, 15.882], [1.368, 5.655, 17.521], [4.132, 1.303, 23.113], [8.039, -0.146, 23.116], [2.685, 2.694, 12.711], [6.653, 5.412, 16.588], [9.047, 9.439, 19.386], [0.32, 4.454, 15.29], [6.797, 6.896, 22.287], [1.233, 3.162, 21.504], [5.094, 6.919, 23.507], [10.313, 3.086, 23.093], [6.192, 8.518, 16.957], [6.788, 6.824, 18.889], [2.01, 5.938, 15.662], [9.054, 8.548, 17.657], [0.606, 1.616, 18.711], [8.16, 0.859, 20.749], [4.896, 8.75, 14.568], [9.39, 8.676, 22.909], [1.281, 6.64, 19.784], [6.966, 4.821, 18.529], [9.87, 1.937, 15.446], [6.034, 0.026, 15.724], [7.856, 7.654, 23.68], [8.142, 5.779, 21.143], [9.006, 4.706, 22.667], [5.523, 1.553, 21.68], [3.399, 0.944, 17.675], [2.546, 1.713, 22.032], [4.726, 4.993, 21.259], [6.747, 9.906, 19.439], [2.161, 4.619, 22.511], [2.81, 10.095, 23.273], [8.315, 8.61, 21.198], [6.217, 3.475, 21.525], [8.942, 5.545, 17.822], [2.994, 8.966, 20.916], [5.982, 1.829, 14.963], [10.089, 6.366, 23.153], [4.005, 8.533, 22.743], [7.716, 7.123, 16.768], [7.206, 1.472, 18.598], [4.463, 3.253, 23.588], [5.323, 10.114, 23.233], [7.85, 2.893, 22.572], [1.689, 3.651, 19.57], [10.291, 3.275, 17.923], [0.089, 5.037, 18.864], [7.205, 3.245, 19.87], [9.217, 1.398, 22.45], [10.254, 9.272, 14.349], [0.038, -0.052, 23.061], [1.271, 0.842, 16.995], [9.066, 3.642, 16.055], [6.659, -0.287, 21.608], [2.367, 8.364, 19.1], [9.031, 9.465, 11.523], [2.709, 6.946, 22.969], [1.519, -0.183, 21.54], [5.15, 4.091, 18.385], [1.125, 6.424, 21.762], [5.63, 8.367, 21.34], [0.177, 1.471, 20.892], [-0.116, 4.73, 21.028], [0.667, 8.392, 21.876], [3.881, 7.05, 19.11], [7.538, 0.455, 16.954], [3.819, 9.478, 18.34], [4.449, 9.043, 12.313], [9.722, 5.181, 13.063], [4.158, 0.604, 12.238], [3.754, 5.435, 16.501], [2.408, 0.987, 19.44], [1.555, 2.552, 15.183], [5.17, 3.759, 16.024], [9.419, -0.068, 16.072], [5.346, 1.3, 17.838], [8.15, 3.957, 14.369], [0.587, 9.528, 19.6], [7.678, 9.961, 14.795], [6.893, 2.725, 13.111], [8.398, 6.9, 14.979], [8.19, 8.41, 13.563], [5.056, 3.89, 13.453], [3.332, 5.047, 18.554], [2.645, 7.951, 16.207]]}, "notes_on_the_results": {"known_limit": "Where our DFT code holds a lanthanide's 4f shell in the core, it uses pslibrary's PAW files with an added f projector. That projector was set by agreement with VASP, so a repeat in VASP isn't wholly independent. "}, "run_times": ["melt and quench of 2 cells with the learned potential PET-MAD, 64 runs (164 atoms): 2,358 to 5,002 s each on 4 vCPUs (AMD EPYC, Intel Xeon).", "r²SCAN relaxation in our DFT code, 128 runs (164 atoms): 153 to 1,364 s each on 16 vCPUs (AMD EPYC, Intel Xeon).", "HSE06 single point in our DFT code, 4 runs (164 atoms): 832 to 1,126 s each on 16 vCPUs (AMD EPYC, Intel Xeon)."]}